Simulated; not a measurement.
{"formula": "Ti6MoAl5", "space_group": "Cmmm", "property": "electric field gradients and quadrupole couplings", "method": {"name": "r²SCAN", "program": "dft", "known_error": "In our tests on 74 crystals, none a known magnet or with a U, 83 quadrupole couplings lay typically 10% from the measured ones, but small ones can be far off, and in four salts with nearly degenerate d orbitals Fe's Mössbauer splittings were mostly 1.6 to 3 times too large."}, "notes": ["The gradients are for atoms at rest. Vzz is the tensor's principal value of largest size. A coupling is the size of eQVzz/h, for the isotope's tabulated quadrupole moment Q (Stone, IAEA, INDC(NDS)-0833, 2021). A site's number counts its element's sites in the structure's order.", "The gradients are those of the magnetic state, whose order, uneven filling of the orbitals or slight distortion can give a site a gradient or an asymmetry that the structure's symmetry forbids. Where it makes a site's atoms differ, the largest is given. An NQR line leaves out the hyperfine field of that order, which would split it."], "caution": "Some of these results are doubtful; see the notes after them.", "structure": {"cell": {"a": 4.522, "b": 13.554, "c": 6.247}, "sites": [["Ti", "4k", 0, 0, 0.2549], ["Ti", "8n", 0, 0.3331, 0.2436], ["Mo", "2b", 0.5, 0, 0], ["Al", "2c", 0.5, 0, 0.5], ["Al", "4i", 0, 0.1586, 0], ["Al", "4j", 0, 0.1689, 0.5]], "relaxed_in": "r²SCAN", "starting_structure": "a calculated one from the Alexandria database"}, "values": {"sites": {"Ti1": {"Vzz_1e21_V_per_m2": 2.68, "asymmetry": 0.46, "isotope": "49Ti", "quadrupole_coupling_size_MHz": 16.0, "highest_NQR_line_MHz": 3.36}, "Ti2": {"Vzz_1e21_V_per_m2": -2.28, "asymmetry": 0.01, "isotope": "49Ti", "quadrupole_coupling_size_MHz": 13.6, "highest_NQR_line_MHz": 2.92}, "Mo": {"Vzz_1e21_V_per_m2": 0.87, "asymmetry": 0.73, "isotope": "95Mo", "quadrupole_coupling_size_MHz": 0.464, "highest_NQR_line_MHz": 0.128}, "Al1": {"Vzz_1e21_V_per_m2": -1.38, "asymmetry": 0.47, "Vzz_axis": "along c", "isotope": "27Al", "quadrupole_coupling_size_MHz": 4.88, "highest_NQR_line_MHz": 1.41}, "Al2": {"Vzz_1e21_V_per_m2": 1.01, "asymmetry": 0.56, "Vzz_axis": "along c", "isotope": "27Al", "quadrupole_coupling_size_MHz": 3.59, "highest_NQR_line_MHz": 1.02}, "Al3": {"Vzz_1e21_V_per_m2": -0.15, "asymmetry": 0.85, "Vzz_axis": "along b", "isotope": "27Al", "quadrupole_coupling_size_MHz": 0.533, "highest_NQR_line_MHz": 0.144}}}, "ground_state": {"method": "r²SCAN", "program": "dft", "energy_above_hull_meV_per_atom": 66, "magnetic_order": "ferromagnetic", "kind_of_order_is_decided_in_this_method": false}, "notes_on_the_results": {"notes": ["By Löwdin's projections, Al1's p orbital along the axis of Vzz holds 0.94 electrons, and the two across it 0.82 each on average; Al2's p orbital along the axis of Vzz holds 0.80 electrons, and the two across it 0.89 each on average; Al3's p orbital along the axis of Vzz holds 0.85 electrons, and the two across it 0.83 each on average. These counts move charge from anions to cations, so they compare only between sites with like neighbours, and to about 0.03 electron. In our tests an imbalance of under 0.2 electron followed the gradient poorly.", "At Ti1, Ti2 and Mo, a coarser mesh of k-points may change the gradient by up to a quarter, or by 0.04 × 10²¹ V/m² where it is small.", "Where the asymmetry is near 1, Vzz's sign and axis say little.", "The remaining notes are on the crystal's structure and ground state.", "The magnetic order is undecided, since the lowest states are too close to rank with confidence. DFT often gives a metal weak moments that the real one lacks, so this one's may not be real."]}, "run_times": {"this_property": ["r²SCAN single point with electric field gradients, 2 runs (12 atoms, spin-polarised): 34 s (960 k-points) and 35 s (480 k-points) on 16 vCPUs (AMD EPYC).", "r²SCAN single point (12 atoms, 576 k-points, spin-polarised): 54 s on 16 vCPUs (AMD EPYC).", "Together these used 33 vCPU-minutes."]}}